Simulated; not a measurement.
{"formula": "Rb2S5", "space_group": "P2_12_12_1", "property": "spin–orbit splittings at the band edges", "method": {"name": "r²SCAN with spin–orbit coupling", "program": "dft", "known_error": "In our tests on 11 semiconductors with no atom heavier than tellurium, r²SCAN's split-off energies were typically 5% under the measured ones (in Carrier and Wei, arXiv:cond-mat/0403409), while its gaps are usually too narrow, and its spin splittings have had only one test against measurement (Sakano et al., arXiv:1205.3005)."}, "notes": ["The bands, and so the gap, were made self-consistent with spin–orbit coupling, with no atom moved.", "Coordinates of k are in the reciprocal axes of the conventional cell.", "The remaining notes are on the crystal's structure and ground state.", "The gap in r²SCAN+rVV10 is typically 20 to 30% too narrow, by our tests."], "caution": "The crystal's structure or ground state is in some doubt; see the notes after the results.", "values": {"r²SCAN_gap_without_the_coupling_eV": 1.98, "r²SCAN_gap_with_the_coupling_eV": 1.98, "valence_top_at": "zone-boundary point k = (0, 0.5, 0)", "conduction_bottom_at": "near k = (0, 0.17, 0)", "valence_spin_splitting_meV": 0, "conduction_spin_splitting_meV": 4}, "structure": {"cell": {"a": 6.55, "b": 6.832, "c": 17.377}, "sites": [["Rb", "4a", 0.0782, 0.2528, 0.1609], ["Rb", "4a", 0.1113, 0.419, 0.5151], ["S", "4a", 0.0499, 0.7564, 0.1574], ["S", "4a", 0.0584, 0.6123, 0.8043], ["S", "4a", 0.071, 0.3705, 0.8771], ["S", "4a", 0.0883, 0.9211, 0.5233], ["S", "4a", 0.2499, 0.8287, 0.8487]], "relaxed_in": "r²SCAN+rVV10", "starting_structure": "a calculated one from the Materials Project"}, "ground_state": {"method": "r²SCAN+rVV10", "program": "dft", "energy_above_hull_meV_per_atom": 0, "magnetic_order": "none"}, "notes_on_the_results": {"notes": ["Without the coupling, neither edge is a threefold level that lies clear of the other bands, so no split-off energy is given.", "Spins at the valence edge: the band's two branches lie within 1 meV of each other. At the zone-boundary point k = (0, 0.5, 0) the level is fourfold, or nearly, so no one linear coefficient describes it.", "Spins at the conduction edge: the band's two branches lie 3.5 meV apart. The edge lies 0.153 Å⁻¹ from Γ, where time reversal makes them meet, and 6.6 meV lower than the band there. That is more than the splitting, so the edge has been moved by something else, and no linear coefficient describes it.", "The remaining notes are on the crystal's structure and ground state.", "The crystal's relaxation moved far from the starting structure.", "Learned potentials relaxed some other structures of this formula and put them higher, and DFT didn't calculate them, so one may still be lower."]}, "run_times": {"this_property": ["r²SCAN single point (28 atoms, 12 k-points): 21 s on 4 vCPUs (AMD EPYC).", "r²SCAN single point (28 atoms, 60 k-points): 16 s on 16 vCPUs (AMD EPYC).", "r²SCAN single point with band energies, 3 runs (28 atoms, 12 k-points): from 12 s (bands at 8 k-points) to 21 s (bands at 33 k-points) on 16 vCPUs (AMD EPYC), summing to 53 s.", "r²SCAN+SOC single point with band energies (28 atoms, 12 k-points, with a search for the band edges over many further k-points): 2.5 min on 16 vCPUs (AMD EPYC).", "Together these used 59 vCPU-minutes."]}}